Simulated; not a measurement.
{"formula": "Y2Ag3", "space_group": "Fdd2", "property": "plasma frequency and Fermi velocity", "method": {"name": "r²SCAN", "program": "The DFT code and BoltzTraP2 26.3.1", "known_error": "In our tests on 28 metals, its plasma frequencies missed the measured ones by 13% in the median and were mostly too high, most of all in the magnets Fe and FeSn, at 1.7 and 2.6 times the measured."}, "notes": ["BoltzTraP2 interpolated the bands from 405 irreducible k-points. The sums over the Fermi surface are at 300 K, without spin–orbit coupling. The plasma frequency is Drude's, unscreened. All electrons are taken to have one mean free path λ, which isn't calculated. Correlations that make electrons heavier are left out."], "caution": "The crystal's structure or ground state is in some doubt; see the notes after the results.", "structure": {"cell": {"a": 10.081, "b": 15.473, "c": 5.881}, "sites": [["Y", "16b", 0.0771, 0.1979, 0], ["Ag", "8a", 0, 0, 0.1601], ["Ag", "16b", 0.0679, 0.1203, 0.5071]], "relaxed_in": "r²SCAN", "starting_structure": "a calculated one from the Alexandria database"}, "values": {"plasma_frequency_eV": 2.76, "rms_fermi_velocity_1e5_m_per_s": 2.65, "resistivity_times_mean_free_path_1e-16_ohm_m2": 18.8, "lowest_plasma_frequency_eV": 2.6, "highest_plasma_frequency_eV": 2.93, "resistivity_times_mean_free_path_along_best_axis_1e-16_ohm_m2": 16.3, "resistivity_times_mean_free_path_along_worst_axis_1e-16_ohm_m2": 22.2}, "ground_state": {"method": "r²SCAN", "program": "dft", "energy_above_hull_meV_per_atom": 89, "magnetic_order": "none"}, "notes_on_the_results": {"notes": ["The plasma frequency is 2.93 eV along a, 2.74 along b and 2.60 along c, with a root mean square of 2.76. On their own k-mesh, these sums have 0.95 states per eV and atom at the Fermi level.", "The resistivity times λ is 16.3 × 10⁻¹⁶ Ω m² along a, 18.8 along b and 22.2 along c, with a harmonic mean of 18.8.", "The remaining notes are on the crystal's structure and ground state.", "Another structure of this formula, one from Alexandria in space group I4/mmm, lies 71 meV per atom below the crystal."]}, "run_times": {"this_property": ["r²SCAN single point with band energies, 5 runs (10 atoms, 192 k-points): from 10 s (bands at 180 k-points) to 61 s (bands at 405 k-points) on 16 vCPUs, summing to 3.2 min.", "BoltzTraP2, band interpolation and Boltzmann transport, 3 runs (10 atoms, 8 bands): from 3 s (180 irreducible k-points) to 4 s (405 irreducible k-points) on 4 vCPUs (AMD EPYC), summing to 11 s.", "Together these used 52 vCPU-minutes."]}}